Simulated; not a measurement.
{"fragment": "Ir(C2H4)Cp", "formula": "IrC7H9", "abbreviations": {"Cp": "cyclopentadienyl, C5H5"}, "face": "Ir(100)", "about": "Part of a network of reactions for the thermal atomic layer deposition of Ir on itself. The slab was cut from the crystal at rev-vdW-DF2's lattice (a = 3.859 Å), and is 7.7 Å thick, with its lowest 60% of atoms held. In rev-vdW-DF2 its surface energy is 22% above that of the lowest face that was tried, (111). In rev-vdW-DF2's tests of this slab with Cl, CO and an adatom, a finer k-mesh than the energies' moved an energy of adsorption by up to 0.009 eV (0.5%), a wider cell (where the site was the same) by 0.02 eV (0.9%), and more held layers by 0.06 eV (3.3%), where the percentages are of those energies' mean size. This face is as it was cut. A real clean Ir(100) takes on a denser, nearly hexagonal top layer, which many adsorbates undo, and which wasn't calculated.", "method": "Plane-wave PAW DFT. rev-vdW-DF2 made the structures and vibrations, from starts that learned potentials proposed, and r²SCAN+rVV10, optB88-vdW and RPBE are single points on those structures. optB88-vdW is close kin to rev-vdW-DF2, so their agreement shows little, and RPBE has no dispersion, so it binds large fragments too weakly. A star marks what is adsorbed. Each fragment is alone in its cell on a clean face, where a film that grows is crowded and rough. Energies are electronic, with no zero-point energy unless they say so. The slab is Ir80, with its lowest 48 atoms held, in a cell of 1.19 nm² by 25 Å, with a dipole correction. Its k-mesh is 2×2 shifted for structures and 3×3 shifted for energies, which are extrapolated from a Gaussian smearing of 0.2 eV. Each energy had a search for lower electronic states. rev-vdW-DF2's also tested for a magnet, and the other methods have spin only where it found one. Free molecules and solids were relaxed in rev-vdW-DF2 too, in cells and meshes of their own, and each method has one cutoff for them and the slab. Atoms count as bonded within 1.22 times the sum of their covalent radii plus 0.1 Å, and hollows of different stacking aren't told apart. Wavenumbers are with the slab held still, so by the reduced mass the stretch of a bond to one of its atoms is too low, by up to about half where that atom is much the lighter.", "search": "The learned potential PET-MAD relaxed 112 starts, which were made by docking it at random sites. It then tried 96 changes to the lowest. Another learned potential relaxed 144 more starts. DFT relaxed 4 of the proposed structures.", "known_errors": ["Against 9 binding energies of H, O and small molecules on Ru, Rh and Ir, derived from measurements, the mean absolute error was 0.33 eV (29% of the mean size) in rev-vdW-DF2, 0.49 (43%) in r²SCAN+rVV10, 0.33 (29%) in optB88-vdW and 0.29 (25%) in RPBE. In rev-vdW-DF2, all of them were too strong. RPBE's error is mostly that of NH₃ and two alkanes, which it binds too weakly or not at all. In rev-vdW-DF2, 7 differences between them of over 0.2 eV (0.61 on average) were 25% off, and 100% had the right sign. So rev-vdW-DF2 missed our pass mark (0.2 eV and 25%, with differences under 50% off and 85% right in sign). Trends between faces are barely tested. No measured case had a halogen, a precursor or a large ligand, or was on Mo or a compound.", "In all 26 whole reactions that were checked against tabulated enthalpies (of metal halides, carbonyls and RuO₄), all four methods put the way from the gaseous precursor to the film too far uphill, by a mean 1.6 to 1.9 eV a molecule (47% to 57% of the mean size). Their spread doesn't show this error, and how it's shared among the steps is unknown.", "A random 75 early fragments were searched again, about three times as hard and from another seed. In rev-vdW-DF2 that found a state over 0.1 eV lower (3% of a mean formation energy) in 6 of them, by at most 0.8 eV. The larger ones among them had had about 50 to 65 starts on PET-MAD, where later ones have 112."], "first_starts_that_became_something_else_on_PET-MAD": {"Ir(CH2CH)(Cp)* + H*": 35, "Ir(cyclo[CCHCHCHCH])(C2H4)* + H*": 10, "IrH(CH2CH)(Cp)*": 2, "Ir(CHCHCHCHCH)(CH2CH)* + H*": 1, "others": 5}, "formation_energy_eV": {"reaction": "Ir(solid) + 7 CH4(g) → Ir(C2H4)(Cp)* + 9.5 H2(g)", "rev-vdW-DF2": 4.85, "r²SCAN+rVV10": 5.33, "optB88-vdW": 4.92, "RPBE": 7.38, "range": "2.53 eV, 45% of their mean size (0.48 eV without RPBE)", "signs": "agree"}, "in_rev-vdW-DF2": {"bonded": "Ir to 4 Ir; C to 1 Ir (×4)", "bonds_to_the_slab_Å": {"Ir1–Ir(s)": [2.55, 2.55, 2.69, 2.69], "C8–Ir(s)": [2.22], "C10–Ir(s)": [2.12], "C12–Ir(s)": [2.12], "C14–Ir(s)": [2.22]}, "own_bonds_Å": {"Ir1–C2": 2.17, "Ir1–C5": 2.13, "C2–C5": 1.42, "C8–C10": 1.5, "C10–C12": 1.51, "C12–C14": 1.5, "Ir1–C16": 2.08, "C8–C16": 1.5, "C14–C16": 1.5}, "bader_charge_e": -0.1, "bader_charges_e": {"Ir1": 0.22, "C2": -0.11, "C5": -0.11, "C8": -0.09, "C10": -0.1, "C12": -0.1, "C14": -0.09, "C16": -0.1}, "work_function_eV": {"clean": 5.81, "with_it": 4.57}, "d_band_centre_of_the_bonded_atoms_when_clean_eV": -2.02, "largest_move_of_a_slab_atom_Å": 0.2, "wavenumbers_cm-1": "64 78 92 131 134 151 178 219 225 367 392 395 478 492 617 628 688 725 740 787 831 864 869 890 911 912 923 934 950 965 991 994 1009 1167 1177 1180 1189 1203 1239 1275 1401 1462 2912 2985 2997 3003 3013 3033 3036 3075 3100", "poses_and_their_eV_above_it_on_the_structures_mesh": [["Ir to 4 Ir; C to 1 Ir (×4)", 0.0], ["Ir to 4 Ir; C to 1 Ir (×5)", 0.29]], "structure_Å": "Ir1 0.00 0.00 1.79; C2 0.00 -1.85 2.94; H3 -0.92 -2.41 2.76; H4 0.92 -2.41 2.77; C5 -0.01 -0.72 3.80; H6 0.91 -0.41 4.31; H7 -0.93 -0.42 4.30; C8 -1.19 2.61 2.18; H9 -2.16 2.46 2.67; C10 -0.75 4.03 2.01; H11 -1.26 4.80 2.61; C12 0.75 4.03 2.01; H13 1.26 4.80 2.61; C14 1.19 2.61 2.18; H15 2.16 2.46 2.67; C16 0.00 1.86 2.73; H17 0.00 1.75 3.83; Ir(s) -1.44 -1.16 0.04; Ir(s) -1.39 1.65 0.19; Ir(s) 1.45 -1.16 0.04; Ir(s) 1.39 1.65 0.19; Ir(s) -1.36 4.36 0.00; Ir(s) 1.36 4.36 0.00"}, "notes_on_the_results": {"doubts": ["It has a ring that lies on the slab, and holds its Ir by only one carbon, so it's well on the way to splitting."]}, "run_times": ["a search for a fragment's poses with the learned potential PET-MAD (97 atoms): 1,661 s on 16 vCPUs (Intel Xeon).", "relaxations with a learned potential, and not DFT (97 atoms): 29 s on one shared H100.", "rev-vdW-DF2 relaxation of a slab, 5 runs (80 to 97 atoms): 58 to 907 s each on 16 vCPUs (AMD EPYC, Intel Xeon).", "rev-vdW-DF2 single point on a slab, with a search for lower electronic states, 3 runs (80 to 97 atoms): 29 to 1,285 s each on 16 vCPUs (AMD EPYC, Intel Xeon).", "r²SCAN+rVV10 single point on a slab, with a search for lower electronic states, 2 runs (80 to 97 atoms): 193 to 407 s each on 16 vCPUs (AMD EPYC, Intel Xeon).", "optB88-vdW single point on a slab, with a search for lower electronic states, 2 runs (80 to 97 atoms): 49 to 201 s each on 16 vCPUs (AMD EPYC, Intel Xeon).", "RPBE single point on a slab, with a search for lower electronic states, 2 runs (80 to 97 atoms): 56 to 116 s each on 16 vCPUs (AMD EPYC, Intel Xeon).", "rev-vdW-DF2 force constants of an adsorbate by finite differences in the DFT code, 3 runs (97 atoms): 754 to 2,103 s each on 16 vCPUs (AMD EPYC, Intel Xeon)."]}